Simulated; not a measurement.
{"formula": "HfNi2Pt", "space_group": "P4/mmm", "property": "orbital make-up of the electronic states", "method": {"name": "r²SCAN, with Löwdin's projections of the states", "program": "our DFT code", "known_error": "In our tests on 61 crystals, our DFT code and VASP agreed within 0.05 eV on a centre and 1 point on a share nine times in ten, but another choice of orbitals often changes a share by 10 to 60% of itself, and typically moves a centre by 0.1 eV, or by 0.3 for an early metal's d and 0.7 for a metal's p."}, "notes": ["Our DFT code projects the states on free atoms' orbitals, made orthogonal by Löwdin's method, and our own script averages over energy, so counts and shares are approximate.", "A shell's centre is the mean energy of the middle 80% of its filled states, over all its element's atoms, and its marks are the means around their 10% and 90% points. Its count includes its share of the bonds, so a formally empty shell has one too.", "Energies are from the Fermi level, and states are counted down to −12 eV, or −17 for Hf 5d. A shell may have gaps between its marks, so its centre is a mean and needn't be a level. Weight in a distant band can pull a mark far out, and the centre too.", "Densities of states are of both spins, and are converged to about 5%, except beside narrow peaks and in dips. Those at the Fermi level are averaged over about 0.1 eV, so beside a steep edge they take in its tail.", "These states are calculated without spin–orbit coupling, which would split Hf 5d and Pt 5d."], "caution": "Some of these results are doubtful; see the notes after them.", "structure": {"cell": {"a": 3.844, "c": 3.746}, "sites": [["Hf", "1a", 0, 0, 0], ["Ni", "2e", 0, 0.5, 0.5], ["Pt", "1c", 0.5, 0.5, 0]], "relaxed_in": "r²SCAN", "starting_structure": "a calculated one from the Alexandria database"}, "values": {"filled_shells": {"Hf 5d": {"electrons_per_atom": 3.1, "centre_eV": -4.15, "lower_mark_eV": -6.5, "upper_mark_eV": -1.9}, "Ni 3d": {"electrons_per_atom": 8.9, "centre_eV": -2.5, "lower_mark_eV": -4.3, "upper_mark_eV": -1.4}, "Pt 5d": {"electrons_per_atom": 8.9, "centre_eV": -4.8, "lower_mark_eV": -6.3, "upper_mark_eV": -2.2}}, "states_at_the_fermi_level_per_eV_per_atom": 0.18, "mean_states_per_eV_per_atom_in_ranges_from_the_fermi_level": {"−1.5 to 0 eV": 0.44, "−0.3 to 0 eV": 0.072, "0 to 0.3 eV": 0.44, "0 to 1.5 eV": 0.93}, "shares_at_the_fermi_level_percent": {"Ni 3d": 42, "Hf 5d": 12, "Pt 5d": 2, "the rest": 44}, "states_at_the_fermi_level_per_eV_per_atom_of_its_element": {"Hf 5d": 0.083, "Ni 3d": 0.15, "Pt 5d": 0.018}}, "ground_state": {"method": "r²SCAN", "program": "our DFT code", "energy_above_hull_meV_per_atom": 7, "magnetic_order": "none"}, "notes_on_the_results": {"notes": ["Within 1.5 eV of the Fermi level the density of states, per eV and atom and averaged over about 0.1 eV, is highest (1.26) at −1.15 eV. Within 1.5 eV of the Fermi level it is lowest (0.039) at −0.40 eV.", "The rest of the states lies in shells that aren't named, such as most elements' outer s, or in no orbital, as between the atoms. At the Fermi level it is so large that the named shells are a poor description. Most metals' empty p shells aren't projected on, so their neighbours' counts and shares take in part of that weight.", "The remaining notes are on the crystal's structure and ground state.", "The crystal lies 7 meV per atom above another structure of this formula, one built by analogy with a form of HfTiNi₂, in space group Cmcm."]}, "run_times": {"this_property": ["Our DFT code, r²SCAN single point with density of states (4 atoms, 810 k-points, 5,202-point k-mesh for the density of states): 25 s on 4 vCPUs (AMD EPYC)."]}}